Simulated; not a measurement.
{"formula": "C18H26K2N2O4S4", "space_group": "P-1", "property": "Bader charges", "method": {"name": "r²SCAN+rVV10, with Bader's analysis of the density", "program": "our DFT code", "known_error": "In our tests on over 100 crystals, our DFT code's and VASP's mean charges of an element differed by 0.01 e in the median, and by about 0.3 e at most, in perchlorates, where our DFT code's match a calculation with all the electrons."}, "notes": ["Sites are numbered by element in the order of the structure's list, and are given only where an element's atoms differ by 0.05 e or more.", "A Bader charge is not an oxidation state: in a salt it's usually smaller, and in an alloy it also counts how the atoms share the space.", "Our own script averages the atoms' charges, and gives any maximum of the density on a bond between two like atoms of a non-metal or metalloid to those atoms.", "The remaining notes are on the crystal's structure and ground state.", "The gap in r²SCAN+rVV10 is typically 20 to 30% too narrow, by our tests."], "values": {"mean_charges_e": {"K": 0.86, "C": 0.05, "O": -1.25, "N": -1.24, "H": 0.22, "S": -0.24}, "charges_of_unlike_sites_e": {"C1": -0.06, "C2": -0.03, "C3": -0.05, "C4": 0.34, "C5": -0.06, "C6": -0.06, "C7": -0.06, "C8": 0.08, "C9": 0.35, "H1": 0.09, "H2": 0.07, "H3": 0.04, "H4": 0.04, "H5": 0.05, "H6": 0.06, "H7": 0.58, "H8": 0.63, "H9": 0.05, "H10": 0.05, "H11": 0.59, "H12": 0.59, "H13": 0.04}, "mean_basin_volumes_Å3": {"K": 20.4, "C": 10.1, "O": 20.5, "N": 10.2, "H": 4.8, "S": 30.3}}, "structure": {"cell": {"a": 6.333, "b": 7.98, "c": 12.025, "alpha": 102.23, "beta": 102.98, "gamma": 92.35}, "sites": [["K", "2i", 0.0852, 0.1778, 0.4068], ["C", "2i", 0.0129, 0.1233, 0.8259], ["C", "2i", 0.0903, 0.7952, 0.8654], ["C", "2i", 0.1142, 0.1442, 0.1378], ["C", "2i", 0.124, 0.6182, 0.888], ["C", "2i", 0.1526, 0.9812, 0.1567], ["C", "2i", 0.2163, 0.063, 0.828], ["C", "2i", 0.2553, 0.9005, 0.8483], ["C", "2i", 0.3383, 0.4711, 0.7554], ["C", "2i", 0.4951, 0.4282, 0.0326], ["O", "2i", 0.2807, 0.0052, 0.5639], ["O", "2i", 0.4746, 0.7033, 0.5418], ["N", "2i", 0.3237, 0.5493, 0.8649], ["H", "2i", 0.0164, 0.4699, 0.1646], ["H", "2i", 0.0187, 0.7516, 0.1923], ["H", "2i", 0.1306, 0.6232, 0.9806], ["H", "2i", 0.2442, 0.2269, 0.1266], ["H", "2i", 0.3119, 0.9348, 0.1595], ["H", "2i", 0.343, 0.1418, 0.8104], ["H", "2i", 0.3758, 0.1012, 0.6178], ["H", "2i", 0.3669, 0.9054, 0.5585], ["H", "2i", 0.343, 0.4258, 0.0604], ["H", "2i", 0.4131, 0.853, 0.8474], ["H", "2i", 0.3861, 0.621, 0.5658], ["H", "2i", 0.4519, 0.6622, 0.4564], ["H", "2i", 0.4968, 0.6952, 0.0256], ["S", "2i", 0.1248, 0.4709, 0.6393], ["S", "2i", 0.4293, 0.624, 0.2627]], "relaxed_in": "r²SCAN+rVV10", "starting_structure": "a measured one from the Crystallography Open Database"}, "ground_state": {"method": "r²SCAN+rVV10", "program": "our DFT code", "energy_above_hull_meV_per_atom": 121, "magnetic_order": "none"}, "run_times": {"this_property": ["Our DFT code, r²SCAN+rVV10 single point with Bader charges (56 atoms, 72 k-points): 31 s on 16 vCPUs (AMD EPYC)."]}}